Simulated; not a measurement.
{"formula": "NiCu", "space_group": "Pnma", "property": "relaxed structure and formation energy", "method": {"name": "r²SCAN", "program": "dft", "known_error": "On magnetic metals in our tests, it missed measured formation enthalpies by 0.08 eV per atom and volumes by 2% on average. Its competing phases and elements may have used any of our builds. Put on one zero, their energies agreed within 0.13 meV per atom in nine of ten, but about one magnetic run in fifty ended in another state."}, "notes": ["A learned potential took the relaxation's first steps, and DFT finished it. No distortion of lower symmetry was looked for, except any that an order of spins or orbitals brings, so the crystal may be unstable against one.", "The hull is built from a list of measured and predicted phases of these elements, in the same method. Most of those were relaxed by a learned potential and then loosely by DFT, which in a few left the potential's cell as it was.", "In our tests the cohesive energies of 22 transition metals missed by 0.4 eV per atom on average, and a compound carries its elements' errors in proportion.", "The states at the Fermi level are averaged over about 0.1 eV.", "The formation energy is relative to ferromagnetic fcc Ni and fcc Cu.", "r²SCAN can give a metal moments that are too large, or that the real one lacks, and can choose the wrong order."], "caution": "Some of these results are doubtful; see the notes after them.", "values": {"formation_energy_eV_per_atom": 0.079, "energy_above_hull_meV_per_atom": 79, "cohesive_energy_eV_per_atom": 4.19, "band_gap_eV": 0.0, "states_at_fermi_level_per_eV_per_atom": 1.2, "unenhanced_sommerfeld_coefficient_mJ_per_K2_per_mol_of_atoms": 2.83, "density_g_per_cm3": 9.27, "volume_Å3_per_atom": 10.95, "magnetic_order": "ferromagnetic", "kind_of_order_is_decided_in_this_method": false, "net_moment_μB_per_formula_unit": 0.47, "dimensions_of_bonding": 3, "is_polar": false, "nearest_neighbours_Å": {"Ni–Cu": 2.46}, "neighbours": {"Ni": "8 Cu at 2.46 to 2.52 Å and 4 Ni (2 at 2.48 and 2 at 2.49 Å) [anticuboctahedron]", "Cu": "8 Ni at 2.46 to 2.52 Å and 4 Cu (2 at 2.48 and 2 at 2.50 Å) [anticuboctahedron]"}, "lowest_mixture_of_other_formulas": [{"formula": "Cu", "share_of_atoms": 0.5}, {"formula": "Ni", "share_of_atoms": 0.5}], "energy_above_that_mixture_meV_per_atom": 79}, "structure": {"cell": {"a": 4.276, "b": 4.096, "c": 5.002}, "sites": [["Ni", "4c", 0.0765, 0.25, 0.1252], ["Cu", "4c", 0.0804, 0.25, 0.6253]], "relaxed_in": "r²SCAN", "before_relaxation": {"source": "a calculated one from the Alexandria database", "space_group": "Pnma", "cell": {"a": 4.339, "b": 4.145, "c": 5.048}, "sites": [["Ni", "4c", 0.0783, 0.25, 0.1255], ["Cu", "4c", 0.0828, 0.25, 0.6251]]}}, "notes_on_the_results": {"notes": ["Another structure of this formula, one from the Materials Project in space group R-3m, lies 40 meV per atom below the crystal. That structure has a formation energy of 0.039 eV per atom and 10.9 Å³ per atom, and is listed with 2 atoms in its primitive cell. On its own mesh of k-points, that structure's gap is zero in r²SCAN.", "The magnetic order is undecided, since the lowest states are too close to rank with confidence."]}, "run_times": {"relaxation_and_ground_state": ["The learned potential PET-OMat, first guess at the structure, which DFT may not use (8 atoms): 11 s on 4 vCPUs (AMD EPYC).", "r²SCAN single point, 7 runs (8 atoms): from 10 s (490 k-points, light settings) to 61 s (490 k-points, spin-polarised, light settings) on 4 vCPUs (AMD EPYC), summing to 3.0 min.", "r²SCAN single point, 10 runs (spin-polarised): from 14 s (8 atoms, 490 k-points, light settings) to 34 s (16 atoms, 252 k-points, light settings) on 16 vCPUs (AMD EPYC), summing to 3.9 min.", "r²SCAN relaxation, 3 runs (spin-polarised): from 20 s (8 atoms, 420 k-points, 6 steps) to 28 s (16 atoms, 240 k-points, 5 steps) on 16 vCPUs (AMD EPYC), summing to 73 s.", "r²SCAN single point (8 atoms, 490 k-points, spin-polarised, light settings): 11 min on 4 vCPUs (AMD EPYC).", "r²SCAN single point, 5 runs (16 atoms, spin-polarised, light settings): from 58 s to 4.2 min (both of those: 252 k-points) on 16 vCPUs (AMD EPYC), summing to 14 min.", "r²SCAN single point with band energies (8 atoms, 1,008 k-points, bands at 408 k-points, spin-polarised): 24 s on 16 vCPUs (AMD EPYC).", "Together these used 6.2 vCPU-hours."]}}